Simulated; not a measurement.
{"formula": "C10H21NO7", "space_group": "P2_1", "property": "spin–orbit splittings at the band edges", "method": {"name": "r²SCAN with spin–orbit coupling", "program": "dft", "known_error": "In our tests on 11 semiconductors with no atom heavier than tellurium, r²SCAN's split-off energies were typically 5% under the measured ones (in Carrier and Wei, arXiv:cond-mat/0403409), while its gaps are usually too narrow, and its spin splittings have had only one test against measurement (Sakano et al., arXiv:1205.3005)."}, "notes": ["The bands, and so the gap, were made self-consistent with spin–orbit coupling, with no atom moved.", "Coordinates of k are in the reciprocal axes of the conventional cell.", "The remaining notes are on the crystal's structure and ground state.", "In a crystal of molecules, the gap in r²SCAN+rVV10 was typically 35 to 45% narrower than by G₀W₀ in our tests."], "values": {"r²SCAN_gap_without_the_coupling_eV": 5.25, "r²SCAN_gap_with_the_coupling_eV": 5.25, "valence_top_at": "zone-boundary point k = (0, 0.5, 0.5)", "conduction_bottom_at": "near k = (0.19, 0, 0.02)", "valence_spin_splitting_meV": 0, "conduction_spin_splitting_meV": 0}, "structure": {"cell": {"a": 4.666, "b": 21.974, "c": 5.985, "beta": 89.92}, "sites": [["C", "2a", -0.0184, 0, 0.3198], ["C", "2a", 0.0997, 0.0541, 0.1902], ["C", "2a", 0.2013, 0.2672, 0.6008], ["C", "2a", 0.1974, 0.361, 0.3616], ["C", "2a", 0.2532, 0.0341, -0.0225], ["C", "2a", 0.3165, 0.148, 0.3409], ["C", "2a", 0.3562, 0.211, 0.6892], ["C", "2a", 0.3867, 0.3136, 0.4779], ["C", "2a", 0.3688, 0.4088, 0.2361], ["C", "2a", 0.5225, 0.1737, 0.5131], ["H", "2a", 0.0364, 0.252, 0.4847], ["H", "2a", 0.074, 0.5855, 0.8514], ["H", "2a", 0.1003, 0.3157, 0.0836], ["H", "2a", 0.0673, 0.3839, 0.4887], ["H", "2a", 0.1251, 0.515, 0.5272], ["H", "2a", 0.1142, 0.8128, 0.2639], ["H", "2a", 0.0998, 0.014, 0.8609], ["H", "2a", 0.1708, 0.4744, 0.7819], ["H", "2a", 0.147, 0.177, 0.9507], ["H", "2a", 0.1556, 0.9687, 0.3635], ["H", "2a", 0.1466, 0.6423, 0.3235], ["H", "2a", 0.2194, 0.442, 0.1662], ["H", "2a", 0.3563, 0.0724, 0.8945], ["H", "2a", 0.2963, 0.866, 0.8859], ["H", "2a", 0.4212, 0.0652, 0.4449], ["H", "2a", 0.3312, 0.7036, 0.5795], ["H", "2a", 0.4125, -0.0006, 0.0171], ["H", "2a", 0.5123, 0.2249, 0.8168], ["H", "2a", 0.519, 0.2912, 0.3514], ["H", "2a", 0.4746, 0.3553, 0.7636], ["H", "2a", 0.4875, 0.9326, 0.6485], ["O", "2a", -0.0007, 0.8316, 0.7845], ["O", "2a", 0.0706, 0.2966, 0.7879], ["O", "2a", 0.1511, 0.1714, 0.7868], ["O", "2a", 0.179, 0.1834, 0.2192], ["O", "2a", 0.3262, 0.6257, 0.3853], ["O", "2a", 0.4218, 0.8435, 0.3722], ["O", "2a", 0.4758, 0.8833, 0.9451], ["N", "2a", 0.2942, 0.0878, 0.3357]], "relaxed_in": "r²SCAN+rVV10", "starting_structure": "a measured one from the Crystallography Open Database"}, "ground_state": {"method": "r²SCAN+rVV10", "program": "dft", "energy_above_hull_meV_per_atom": 155, "magnetic_order": "none"}, "notes_on_the_results": {"notes": ["Without the coupling, neither edge is a threefold level that lies clear of the other bands, so no split-off energy is given.", "Spins at the valence edge: the band's two branches lie within 1 meV of each other. At the zone-boundary point k = (0, 0.5, 0.5) the level is fourfold, or nearly, so no one linear coefficient describes it.", "Spins at the conduction edge: the band's two branches lie within 1 meV of each other. The edge is a valley away from the k-points at which time reversal makes them meet, so it has no linear coefficient.", "The remaining notes are on the crystal's structure and ground state.", "Its volume ends 7% smaller than in the measured structure from which it began. The calculation leaves out thermal and zero-point expansion."]}, "run_times": {"this_property": ["r²SCAN single point, 2 runs (78 atoms): 12 s (16 k-points) and 23 s (60 k-points) on 16 vCPUs.", "r²SCAN single point with band energies, 2 runs (78 atoms, 16 k-points): 44 s (bands at 31 k-points) and 70 s (bands at 57 k-points) on 16 vCPUs (Intel Xeon).", "r²SCAN+SOC single point with band energies (78 atoms, 16 k-points, with a search for the band edges over many further k-points): 2.0 min on 16 vCPUs (AMD EPYC).", "Together these used 71 vCPU-minutes."]}}